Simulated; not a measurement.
{"formula": "K8OBr3Cl3", "space_group": "R-3m", "property": "spin–orbit splittings at the band edges", "method": {"name": "r²SCAN with spin–orbit coupling", "program": "dft", "known_error": "In our tests on 11 semiconductors with no atom heavier than tellurium, r²SCAN's split-off energies were typically 5% under the measured ones (in Carrier and Wei, arXiv:cond-mat/0403409), while its gaps are usually too narrow, and its spin splittings have had only one test against measurement (Sakano et al., arXiv:1205.3005)."}, "notes": ["The bands, and so the gap, were made self-consistent with spin–orbit coupling, with no atom moved.", "The crystal has an inversion, which with time reversal keeps every level twofold, so no band's spins are split.", "The remaining notes are on the crystal's structure and ground state.", "The gap in r²SCAN+rVV10 is typically 20 to 30% too narrow, by our tests."], "structure": {"cell": {"a": 8.87, "c": 22.338}, "sites": [["K", "6c", 0, 0, 0.2544], ["K", "18h", 0.1399, 0.8601, 0.0664], ["O", "3a", 0, 0, 0], ["Br", "9d", 0.5, 0, 0.5], ["Cl", "9e", 0.5, 0, 0]], "relaxed_in": "r²SCAN+rVV10", "starting_structure": "a calculated one from the Alexandria database"}, "values": {"r²SCAN_gap_without_the_coupling_eV": 2.34, "r²SCAN_gap_with_the_coupling_eV": 2.34, "valence_top_at": "Γ", "conduction_bottom_at": "Γ", "valence_spin_splitting_meV": 0, "valence_spin_splitting_coefficient_α_eV_Å": 0, "conduction_spin_splitting_meV": 0, "conduction_spin_splitting_coefficient_α_eV_Å": 0}, "ground_state": {"method": "r²SCAN+rVV10", "program": "dft", "energy_above_hull_meV_per_atom": 22, "magnetic_order": "none"}, "notes_on_the_results": {"notes": ["Without the coupling, the valence edge at Γ has three levels within 18 meV. With it, the second pair of levels there lies 14 meV lower than the first, and the third 31 meV lower. The closest fit to one threefold level has a split-off energy of 21 meV. That doesn't count as a value, since unrelated levels can fit so small an energy by chance.", "Without the coupling, the conduction edge isn't a threefold level that lies clear of the other bands, so it gets no split-off energy."]}, "run_times": {"this_property": ["r²SCAN single point, 2 runs (15 atoms): 7 s (25 k-points) and 16 s (108 k-points) on 4 vCPUs (Intel Xeon).", "r²SCAN single point with band energies (15 atoms, 25 k-points, bands at 35 k-points): 14 s on 16 vCPUs (Intel Xeon).", "r²SCAN single point with band energies (15 atoms, 25 k-points, bands at 3 k-points): 6 s on 4 vCPUs (AMD EPYC).", "r²SCAN+SOC single point with band energies (15 atoms, 25 k-points, with a search for the band edges over many further k-points): 22 s on 16 vCPUs (Intel Xeon).", "Together these used 12 vCPU-minutes."]}}